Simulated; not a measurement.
{"formula": "CrIr", "space_group": "Cmmm", "property": "relaxed structure and formation energy", "method": {"name": "r²SCAN", "program": "dft", "known_error": "On magnetic metals in our tests, it missed measured formation enthalpies by 0.08 eV per atom and volumes by 2% on average. Its competing phases and elements may have used any of our builds. Put on one zero, their energies agreed within 0.13 meV per atom in nine of ten, but about one magnetic run in fifty ended in another state."}, "notes": ["A learned potential took the relaxation's first steps, and DFT finished it. No distortion of lower symmetry was looked for, except any that an order of spins or orbitals brings, so the crystal may be unstable against one.", "The values with spin–orbit coupling rest on a further run, with no atom moved and the spins started along c. All the others leave it out.", "The hull is built from a list of measured and predicted phases of these elements, in the same method. Most of those were relaxed by a learned potential and then loosely by DFT, which in a few left the potential's cell as it was.", "In our tests the cohesive energies of 22 transition metals missed by 0.4 eV per atom on average, and a compound carries its elements' errors in proportion.", "The states at the Fermi level are averaged over about 0.1 eV.", "The formation energy is relative to antiferromagnetic bcc Cr and fcc Ir.", "r²SCAN puts the magnetic metals Cr, Fe and Co too low in energy beside many of their compounds, so one that has been made can seem unstable, most of all where that element is among its competing phases. In our tests, the formation energies of CoSb, Co₂P, Zr₂Co, HfCo₂, FeGe, FeSi and Cr₃Si lay about 0.1 to 0.2 eV per atom above measured ones, but those of Pt's alloys with Cr or Fe (CrPt₃, FePt, FePt₃ and Fe₃Pt) lay about as far below.", "r²SCAN can give a metal moments that are too large, or that the real one lacks, and can choose the wrong order."], "structure": {"cell": {"a": 5.726, "b": 6.772, "c": 2.772}, "sites": [["Cr", "4g", 0.2084, 0, 0], ["Ir", "4j", 0, 0.2861, 0.5]], "relaxed_in": "r²SCAN", "before_relaxation": {"source": "a calculated one from the Alexandria database", "space_group": "Cmmm", "cell": {"a": 5.778, "b": 6.712, "c": 2.716}, "sites": [["Cr", "4g", 0.1935, 0, 0], ["Ir", "4j", 0, 0.293, 0.5]]}}, "values": {"formation_energy_eV_per_atom": -0.253, "energy_above_hull_meV_per_atom": 0, "cohesive_energy_eV_per_atom": 5.56, "band_gap_eV": 0.0, "states_at_fermi_level_per_eV_per_atom": 0.57, "unenhanced_sommerfeld_coefficient_mJ_per_K2_per_mol_of_atoms": 1.35, "density_g_per_cm3": 15.09, "volume_Å3_per_atom": 13.44, "magnetic_order": "antiferromagnetic", "kind_of_order_is_decided_in_this_method": true, "net_moment_μB_per_formula_unit": 0.0, "formation_energy_with_spin_orbit_eV_per_atom": -0.251, "band_gap_with_spin_orbit_eV": 0.0, "states_at_fermi_level_with_spin_orbit_per_eV_per_atom": 0.55, "dimensions_of_bonding": 3, "is_polar": false, "nearest_neighbours_Å": {"Cr–Cr": 2.39, "Cr–Ir": 2.61}, "neighbours": {"Cr": "3 Cr (1 at 2.39 and 2 at 2.77 Å) and 8 Ir (4 at 2.61 and 4 at 2.66 Å)", "Ir": "8 Cr (4 at 2.61 and 4 at 2.66 Å) and 5 Ir (2 at 2.77 and 3 at 2.90 Å)"}, "lowest_mixture_of_other_formulas": [{"formula": "Cr3Ir5", "space_group": "Cmmm", "share_of_atoms": 0.8, "formation_energy_eV_per_atom": -0.249, "structure_is_from": "Alexandria"}, {"formula": "Cr", "share_of_atoms": 0.2}], "energy_above_that_mixture_meV_per_atom": -54}, "notes_on_the_results": {"notes": ["Another structure of this formula, one built by analogy with a form of WIr, in space group Pmma, lies 4 meV per atom above the crystal, which counts as a tie, and has nearly the same volume.", "The relaxed crystal is itself among the listed phases, one built by analogy with a form of VIr."]}, "run_times": {"relaxation_and_ground_state": ["The learned potential PET-OMat, first guess at the structure, which DFT may not use (4 atoms): 9 s on 4 vCPUs (AMD EPYC).", "r²SCAN single point, 28 runs: from 10 s (4 atoms, 576 k-points, spin-polarised, light settings) to 71 s (8 atoms, 320 k-points, spin-polarised, light settings) on 4 vCPUs (Intel Xeon), summing to 11 min.", "r²SCAN single point, 3 runs (spin-polarised): from 15 s (16 atoms, 160 k-points, light settings) to 20 s (16 atoms, 180 k-points, light settings) on 16 vCPUs (Intel Xeon), summing to 52 s.", "r²SCAN relaxation, 14 runs (spin-polarised): from 11 s (8 atoms, 7×7×7 k-mesh, 2 steps) to 68 s (8 atoms, 10×10×10 k-mesh, 7 steps) on 16 vCPUs (Intel Xeon), summing to 6.5 min.", "r²SCAN single point, 2 runs (4 atoms, spin-polarised, light settings): 23 s (504 k-points) and 30 s (600 k-points) on 4 vCPUs (Intel Xeon).", "r²SCAN single point with band energies (8 atoms, 10×10×10 k-mesh, bands at 326 k-points, spin-polarised): 34 s on 16 vCPUs (Intel Xeon).", "r²SCAN single point with density of states (8 atoms, 192 k-points, 1,536-point k-mesh for the density of states, spin-polarised): 20 s on 16 vCPUs (Intel Xeon).", "r²SCAN+SOC single point with density of states (8 atoms, 192 k-points, 1,536-point k-mesh for the density of states): 51 s on 16 vCPUs (Intel Xeon).", "Together these used 3.2 vCPU-hours."]}}